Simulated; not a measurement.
{"formula": "TiO2", "space_group": "P4_2/mnm", "property": "the gap's shift by zero-point motion and by warming, and its slope", "method": {"name": "the gap with temperature, starting from the crystal as relaxed in r²SCAN", "program": "VASP 6.6.1; our DFT code; the learned potential PET-OMAD; the learned potential PET-MAD", "settings": {"functional": "r2SCAN"}, "run_in": "r²SCAN", "in_general": "Second-order perturbation theory (Allen, Heine and Cardona, non-adiabatic) shifts the ground state's band edges by PBEsol's or r²SCAN's harmonic phonons, corrected for long polar waves. Thermal expansion comes from a learned potential, which relaxes the crystal itself, and its effect from the ground state's method. Anharmonicity, spin–orbit coupling and excitons are omitted. PBE's zero-point shifts mostly lie within 25% of measured ones (Miglio and others, 2020), and slopes are usually too gentle. A run that names no functional takes r²SCAN where the tool allows that for the crystal, and otherwise PBEsol. In our tests on 15 crystals, r²SCAN's zero-point shifts were 40% over measured ones at the median. PBEsol's shifts are ABINIT's or Quantum ESPRESSO 7.5's, with our own pseudopotentials. r²SCAN's are VASP's, from displaced supercells. Our scripts join the sums and work out α, the expansion, supercells' force constants and, outside ABINIT, the longest waves."}, "caution": "Some of these results are doubtful; see the notes after them.", "values": {"zero-point_shift_of_the_gap_with_r²SCAN's_phonons_in_meV": null, "shift_of_the_gap_at_300_K_from_the_static_crystal's_with_r²SCAN's_phonons_in_meV": null, "change_of_the_gap_with_temperature_near_300_K_with_r²SCAN's_phonons_in_meV/K": null, "change_of_the_gap_with_temperature_near_300_K_at_a_fixed_lattice_with_r²SCAN's_phonons_in_meV/K": 0.03, "zero-point_shift_of_the_gap_at_a_fixed_lattice_with_r²SCAN's_phonons_in_meV": -385, "shift_of_the_gap_at_300_K_at_a_fixed_lattice_with_r²SCAN's_phonons_in_meV": -349, "band_gap_at_300_K_with_r²SCAN's_phonons_in_eV": null, "Fröhlich_coupling_α_of_the_more_strongly_coupled_carrier_with_r²SCAN's_phonons": 2.4}, "structure": {"cell": {"a": 4.597, "c": 2.953}, "sites": [["Ti", "2a", 0, 0, 0], ["O", "4f", 0.3046, 0.3046, 0]], "relaxed_in": "r²SCAN", "starting_structure": "a measured one from the Crystallography Open Database"}, "notes_on_the_results": {"notes": ["The gap with temperature, by the non-adiabatic theory of Allen, Heine and Cardona in VASP, with r²SCAN's electrons and harmonic phonons in the ground state's own cell. Between the ground state's band edges this calculation has a gap of 2.22 eV.", "At a fixed lattice, zero-point motion moves the valence edge (at Γ) by +212 meV and the conduction edge (at Γ) by −173, and so the gap by −385. At 300 K these are +203, −146 and −349 meV.", "For comparison, the long-range field of polar phonons alone would bind a hole by 230 meV (α = 2.4, with ⟨√m⟩² = 2.2 electron masses), and an electron by 173 meV (α = 1.8, with ⟨√m⟩² = 1.2 electron masses). That is Fröhlich's αħω, with ε∞ = 7.0, an ε₀ of about 190, which is too large to be sure of, and a mean polar phonon of 94 meV. The Born charges and ε∞ are by perturbation theory in our DFT code, with r²SCAN.", "The phonons' mean energy is 47 meV. The atoms' root mean square displacements along one axis at 0 and 300 K are, in pm: O 5.4 and 7.1; Ti 4.5 and 8.9.", "The crystal distorts, or has imaginary modes at rest or under a slight strain, in the learned potential PET-OMAD, which relaxes the structure in place of DFT. The thermal expansion is left out, since in the learned potential PET-MAD, which relaxes the structure in place of DFT, the crystal's phonons, averaged over its pulls and pushes, have an imaginary mode of 113i cm⁻¹. It may be unstable, or turn so under a slight strain, but a potential can also invent such a mode.", "Without the expansion there are no totals. At a fixed lattice, the gap changes by +0.030 meV/K near 300 K.", "The phonons were calculated in one supercell, of 144 atoms and with one wave vector for its electrons, and interpolated to a mesh of 22×22×34, with a correction for longer polar waves. Halving that mesh moves the shifts at 0 and 300 K by 1 and 1 meV, and the slope by 0.01 meV/K. Another valley lies close to the conduction edge, and may shift differently. The sum's broadening, of 20 meV, makes the polar phonons' part of the slope a tenth or two too steep.", "In a first supercell, of 96 atoms, a phonon branch came out imaginary or nearly so between the calculated wave vectors, so the run was repeated in one of 144 atoms, whose result this is. The first supercell's shifts at a fixed lattice, at 0 and 300 K, were −385 and −349 meV, with a slope of +0.028 meV/K."]}, "run_times": {"this_calculation": ["Our DFT code, r²SCAN single point (6 atoms, 216 k-points): 2 s on 4 vCPUs (Intel Xeon).", "Our DFT code, r²SCAN DFPT permittivity and Born charges with their ground state (6 atoms, 216 k-points, 288-point k-mesh for the field's response in a reduced basis): 90 s on 4 vCPUs (Intel Xeon).", "The learned potential PET-OMAD, relaxation, and quasi-harmonic phonons in supercells (6-atom unit cell): 37 s on 4 vCPUs (AMD EPYC).", "The learned potential PET-MAD, relaxation, and quasi-harmonic phonons in supercells (6-atom unit cell): 88 s on 4 vCPUs (AMD EPYC).", "Our DFT code, r²SCAN single point with band energies, 3 runs (6 atoms, 144 k-points): from 1 s (bands at 4 k-points) to 2 s (bands at 17 k-points) on 4 vCPUs (AMD EPYC), summing to 5 s."]}}